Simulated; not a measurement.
{"formula": "AlHf3N2", "space_group": "P6_3/mmc", "property": "Bader charges", "method": {"name": "r²SCAN, with Bader's analysis of the density", "program": "our DFT code", "known_error": "In our tests on over 100 crystals, our DFT code's and VASP's mean charges of an element differed by 0.01 e in the median, and by about 0.3 e at most, in perchlorates, where our DFT code's match a calculation with all the electrons."}, "notes": ["Sites are numbered by element in the order of the structure's list, and are given only where an element's atoms differ by 0.05 e or more.", "A Bader charge is not an oxidation state: in a salt it's usually smaller, and in an alloy it also counts how the atoms share the space.", "Our own script averages the atoms' charges, and gives any maximum of the density on a bond between two like atoms of a non-metal or metalloid to those atoms.", "Electrons between the atoms, as in an electride, count as an atom's unless the density has a maximum there.", "The values leave out spin–orbit coupling."], "structure": {"cell": {"a": 3.17, "c": 19.639}, "sites": [["Al", "2b", 0, 0, 0.25], ["Hf", "2a", 0, 0, 0], ["Hf", "4f", "1/3", "2/3", 0.1344], ["N", "4f", "1/3", "2/3", 0.5654]], "relaxed_in": "r²SCAN", "starting_structure": "a calculated one, made by putting other elements into a structure from the Materials Project or the Crystallography Open Database and relaxing it with the learned potential PET-OMat"}, "values": {"mean_charges_e": {"Al": -0.84, "Hf": 1.59, "N": -1.97}, "charges_of_unlike_sites_e": {"Hf1": 2.11, "Hf2": 1.33}, "mean_basin_volumes_Å3": {"Al": 21.4, "Hf": 13.5, "N": 11.8}}, "ground_state": {"method": "r²SCAN", "program": "our DFT code", "energy_above_hull_meV_per_atom": 31, "magnetic_order": "none"}, "run_times": {"this_property": ["Our DFT code, r²SCAN single point with Bader charges (12 atoms, 768 k-points): 40 s on 4 vCPUs (AMD EPYC)."]}}